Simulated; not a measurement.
{"formula": "Li4YPu3S8", "space_group": "R-3m", "property": "Bader charges", "method": {"name": "r²SCAN, with Bader's analysis of the density", "program": "our DFT code", "known_error": "In our tests on over 100 crystals, our DFT code's and VASP's mean charges of an element differed by 0.01 e in the median, and by about 0.3 e at most, in perchlorates, where our DFT code's match a calculation with all the electrons."}, "notes": ["A Bader charge is not an oxidation state: in a salt it's usually smaller, and in an alloy it also counts how the atoms share the space.", "Our own script averages the atoms' charges, and gives any maximum of the density on a bond between two like atoms of a non-metal or metalloid to those atoms.", "The values leave out spin–orbit coupling.", "The remaining notes are on the crystal's structure and ground state.", "A partly filled 5f shell has several states in r²SCAN, and a calculation can end in one that is up to 0.1 eV per atom above the lowest, with another gap and another ranking of the magnetic orders.", "r²SCAN puts the filled 5f levels of plutonium too high and the empty ones too low, so the real gap may be much wider than r²SCAN's.", "With spin–orbit coupling a gap in r²SCAN is usually too narrow, so it needn't be nearer the real one than the gap without.", "r²SCAN can choose the wrong magnetic order, or give one to a crystal that really has none."], "caution": "The crystal's structure or ground state is in some doubt; see the notes after the results.", "structure": {"cell": {"a": 7.979, "c": 18.493}, "sites": [["Li", "3a", 0, 0, 0], ["Li", "9e", 0.5, 0, 0], ["Y", "3b", 0, 0, 0.5], ["Pu", "9d", 0.5, 0, 0.5], ["S", "6c", 0, 0, 0.2511], ["S", "18h", 0.1644, 0.8356, 0.5837]], "relaxed_in": "r²SCAN", "starting_structure": "a calculated one from the Alexandria database"}, "values": {"mean_charges_e": {"Li": 0.91, "Y": 2.02, "Pu": 1.8, "S": -1.38}, "mean_basin_volumes_Å3": {"Li": 4.0, "Y": 14.3, "Pu": 20.0, "S": 31.2}}, "ground_state": {"method": "r²SCAN", "program": "our DFT code", "energy_above_hull_meV_per_atom": 7, "magnetic_order": "ferromagnetic"}, "notes_on_the_results": {"notes": ["The remaining notes are on the crystal's structure and ground state.", "The ground state's moments on plutonium are the spins alone, without the orbital moments that spin–orbit coupling brings. The real moments on plutonium, and their order, may be quite different, or they may vanish."]}, "run_times": {"this_property": ["Our DFT code, r²SCAN single point with Bader charges (16 atoms, 128 k-points, spin-polarised): 46 s on 16 vCPUs (Intel Xeon)."]}}